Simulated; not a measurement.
{"formula": "Mn3Se2S4", "space_group": "P3m1", "property": "magnetic moments under pressure", "method": {"name": "r²SCAN+rVV10, from cells of slightly less and more volume with the shape and atoms relaxed, at 0 K", "program": "dft", "known_error": "In our tests of r²SCAN on three strongly magnetic metals, the net moment's fall with pressure was within 12% of the measured one in two of them, but three times too small in YFe₂, and in 29 crystals whose d ln m/d ln V was 1 or more, another meta-GGA found no magnetic order in half, and typically differed by a factor of two in the rest."}, "notes": ["Its molecules, chains or layers are only weakly bound to one another, so the modulus, and any slope per GPa, is rough.", "The remaining notes are on the crystal's structure and ground state.", "r²SCAN+rVV10 can give a metal moments that are too large, or that the real one lacks, and can choose the wrong order.", "r²SCAN's large moments on Mn made several metals' volumes over 5% too large in our tests."], "caution": "The crystal's structure or ground state is in some doubt; see the notes after the results.", "structure": {"cell": {"a": 3.423, "c": 16.996}, "sites": [["Mn", "1a", 0, 0, 0], ["Mn", "1a", 0, 0, 0.3194], ["Mn", "1a", 0, 0, 0.6612], ["Se", "1b", "1/3", "2/3", 0.575], ["Se", "1b", "1/3", "2/3", 0.9137], ["S", "1b", "1/3", "2/3", 0.2441], ["S", "1c", "2/3", "1/3", 0.0739], ["S", "1c", "2/3", "1/3", 0.395], ["S", "1c", "2/3", "1/3", 0.7353]], "relaxed_in": "r²SCAN+rVV10", "starting_structure": "a calculated one, made by putting other elements into a structure from the Materials Project or the Crystallography Open Database and relaxing it with the learned potential PET-OMat"}, "values": {"log_moment_slope_with_log_volume": -0.24, "hydrostatic_bulk_modulus_GPa": 20.6}, "ground_state": {"method": "r²SCAN+rVV10", "program": "dft", "energy_above_hull_meV_per_atom": 7, "magnetic_order": "ferromagnetic", "kind_of_order_is_decided_in_this_method": false}, "notes_on_the_results": {"notes": ["With 0.5% less and more volume (steps of 0.005 in ln V), and the shape and atoms relaxed, in the same magnetic order, the pressure changes by +0.108 and −0.099 GPa, which is a bulk modulus of 20.6 GPa. Each 1% of volume changes a by −0.02% and c by 1.03%.", "The integral of the spin density's size, which is 1.23 μB per atom, changes by +0.12% when squeezed and by −0.12% when stretched, so d ln m/d ln V is −0.24. The net moment changes by −0.0005 and +0.0006 μB per formula unit.", "The usual steps of 2%, with a looser tolerance on the forces, were set aside, since their modulus differed from that of a first calculation of the elastic constants. The cause may be numerical, but these results may also hold only for small changes of volume.", "The three cells that give the values were all relaxed in the DFT code. The run times, inputs and messages also cover those of the larger steps.", "The remaining notes are on the crystal's structure and ground state.", "The crystal's relaxation moved far from the starting structure.", "The magnetic order is undecided, since the lowest states are too close to rank with confidence.", "The ground state's bands, in r²SCAN+rVV10, touch or overlap only slightly, and that functional can close a real gap."]}, "run_times": {"this_property": ["r²SCAN+rVV10 relaxation in a fixed cell, 7 runs (9 atoms, 576 k-points, spin-polarised): from 21 s (1 step) to 53 s (4 steps) on 16 vCPUs (Intel Xeon), summing to 3.8 min.", "r²SCAN+rVV10 relaxation in a fixed cell, 3 runs (9 atoms, 576 k-points, spin-polarised): from 73 s (3 steps) to 1.8 min (4 steps) on 4 vCPUs (Intel Xeon), summing to 4.5 min.", "Together these used 78 vCPU-minutes."]}}